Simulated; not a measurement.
{"formula": "Ba3AlS4Cl", "space_group": "Pnma", "property": "band gap", "method": {"name": "HSE06, without phonons or spin–orbit coupling, but for the values that name the coupling", "program": "dft"}, "notes": ["Coordinates of k are in the reciprocal axes of the conventional cell."], "structure": {"cell": {"a": 12.223, "b": 9.564, "c": 8.426}, "sites": [["Ba", "4c", 0.0207, 0.25, 0.0888], ["Ba", "8d", 0.1677, 0.0209, 0.5865], ["Al", "4c", 0.3945, 0.25, 0.8112], ["S", "4c", 0.2151, 0.25, 0.8644], ["S", "4c", 0.4925, 0.25, 0.0349], ["S", "8d", 0.0723, 0.5503, 0.1884], ["Cl", "4c", 0.2687, 0.25, 0.3318]], "relaxed_in": "r²SCAN+rVV10", "starting_structure": "a measured one from the Crystallography Open Database"}, "values": {"band_gap_eV": 4.23, "gap_type": "indirect", "valence_top_at": "zone-boundary point k = (0.5, 0, 0.5)", "conduction_bottom_at": "Γ", "least_direct_gap_eV": 4.37, "least_direct_gap_at": "Γ", "band_gap_with_spin_orbit_eV": 4.23}, "ground_state": {"method": "r²SCAN+rVV10", "program": "dft", "energy_above_hull_meV_per_atom": 0, "band_gap_eV": 3.6, "magnetic_order": "none"}, "notes_on_the_results": {"notes": ["Spin–orbit coupling doesn't change the gap in r²SCAN on this structure, and so is taken not to change HSE06's."], "on_the_method": {"known_error": "In our tests on crystals other than halides to which it gave 4 to 6 eV, HSE06 missed 14 measured band gaps by 0.4 eV on average, nearly always too narrow, and 28 edges of absorption by as much, either way."}}, "run_times": {"this_property": ["HSE06 single point with band energies (36 atoms, 8 k-points, bands at 5 k-points): 57 s on 32 vCPUs (AMD EPYC).", "r²SCAN single point (36 atoms, 12 k-points): 26 s on 4 vCPUs (AMD EPYC).", "r²SCAN single point (36 atoms, 54 k-points): 25 s on 16 vCPUs (AMD EPYC).", "r²SCAN single point with band energies, 3 runs (36 atoms, 12 k-points): from 14 s (bands at 7 k-points) to 42 s (bands at 48 k-points) on 16 vCPUs (AMD EPYC), summing to 79 s.", "r²SCAN+SOC single point with band energies (36 atoms, 12 k-points, with a search for the band edges over many further k-points): 75 s on 16 vCPUs (AMD EPYC).", "Together these used 80 vCPU-minutes.", "Of these, the runs added for a study of the band edges with spin–orbit coupling (methods run: r²SCAN, r²SCAN+SOC) used 49 vCPU-minutes.", "A calculation may also rest on runs that weren't added for it."]}}